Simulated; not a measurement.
{"formula": "K2Li3F5", "space_group": "Amm2", "property": "spin–orbit splittings at the band edges", "method": {"name": "r²SCAN with spin–orbit coupling", "program": "dft", "known_error": "In our tests on 11 semiconductors with no atom heavier than tellurium, r²SCAN's split-off energies were typically 5% under the measured ones (in Carrier and Wei, arXiv:cond-mat/0403409), while its gaps are usually too narrow, and its spin splittings have had only one test against measurement (Sakano et al., arXiv:1205.3005)."}, "notes": ["The bands, and so the gap, were made self-consistent with spin–orbit coupling, with no atom moved.", "The remaining notes are on the crystal's structure and ground state.", "The gap of a halide in r²SCAN is typically 25 to 35% too narrow, by our tests."], "structure": {"cell": {"a": 3.517, "b": 3.928, "c": 18.874}, "sites": [["K", "2a", 0, 0, 0], ["K", "2b", 0.5, 0, 0.3598], ["Li", "2a", 0, 0, 0.1582], ["Li", "2a", 0, 0, 0.7566], ["Li", "2b", 0.5, 0, 0.604], ["F", "2a", 0, 0, 0.2542], ["F", "2a", 0, 0, 0.6523], ["F", "2a", 0, 0, 0.858], ["F", "2b", 0.5, 0, 0.112], ["F", "2b", 0.5, 0, 0.5008]], "relaxed_in": "r²SCAN", "starting_structure": "a calculated one from the Alexandria database"}, "values": {"r²SCAN_gap_without_the_coupling_eV": 7.19, "r²SCAN_gap_with_the_coupling_eV": 7.18, "valence_top_at": "Γ", "conduction_bottom_at": "Γ", "valence_spin_splitting_meV": 0, "valence_spin_splitting_coefficient_α_eV_Å": "under 0.05", "conduction_spin_splitting_meV": 0, "conduction_spin_splitting_coefficient_α_eV_Å": "under 0.05"}, "ground_state": {"method": "r²SCAN", "program": "dft", "energy_above_hull_meV_per_atom": 58, "magnetic_order": "none"}, "notes_on_the_results": {"notes": ["Without the coupling, neither edge is a threefold level that lies clear of the other bands, so no split-off energy is given.", "Spins at the valence edge: the band's two branches lie within 1 meV of each other. Near Γ they have no splitting that is linear in k, or one with a coefficient under 0.05 eV Å. The fit gives about 0.019, which is too small to be resolved here.", "Spins at the conduction edge: the band's two branches lie within 1 meV of each other. Near Γ they have no splitting that is linear in k, or one with a coefficient under 0.05 eV Å."]}, "run_times": {"this_property": ["r²SCAN+SOC single point with band energies (10 atoms, 80 k-points, with a search for the band edges over many further k-points): 20 s on 16 vCPUs (Intel Xeon)."]}}